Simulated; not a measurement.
{"formula": "Ba3SrCa2Te6", "space_group": "C2/m", "property": "phonon spectrum", "method": {"name": "harmonic phonons by finite displacements in r²SCAN+rVV10", "program": "The DFT code for the forces and phonopy 4.13 for the interpolation, with our own scripts for the force constants and sums", "known_error": "In our tests of r²SCAN on insulators without moments, the highest optical frequency at Γ, without any longitudinal shift, was typically 1.3% from the measured one (91 crystals) and the entropy at 298 K 1.2% (62), with nine in ten within about 6 and 4%, but one soft polar mode was 30% too low."}, "notes": ["The force constants are from frozen waves at 6 distinct wavevectors, on a superlattice that is at least 9 Å across.", "The LO–TO splitting is from Born charges and ε∞ found by perturbation theory with r²SCAN.", "The optical frequencies at Γ are without the shift of the longitudinal modes.", "On a superlattice under 10 Å across the displacements may be off by 5% or more, since it has few of the long waves on which they rest.", "The sums over the modes are given whether or not the crystal survives to each temperature, and leave out anharmonicity and thermal expansion.", "An instability between the calculated wavevectors could be missed, as could a weak one to a uniform strain.", "The Debye temperature is that of a Debye spectrum with the same mean frequency, and can lie far from the usual one, which rests on the sound waves.", "The dispersion's lines are in the reciprocal axes of the conventional cell, and run from Γ up to the wave that doubles the primitive cell. A point with * is interpolated, which is least sure for the lowest branches, and can make a real mode imaginary. At ζ = 0 the longitudinal modes have their shift for that direction. On a superlattice under 10 Å across, a low mode with * can be off by half or more, as one was in our test of HfVGe.", "Wavevectors q are in the reciprocal axes of the conventional cell.", "The values leave out spin–orbit coupling.", "The remaining notes are on the crystal's structure and ground state.", "The gap in r²SCAN+rVV10 is typically 20 to 30% too narrow, by our tests.", "With spin–orbit coupling a gap in r²SCAN+rVV10 is usually too narrow, so it needn't be nearer the real one than the gap without."], "values": {"has_imaginary_modes": false, "highest_frequency_cm-1": 194, "optical_frequencies_at_gamma_cm-1": [41, 41, 43, 43, 58, 61, 81, 81, 85, 85, 85, 88, 90, 94, 96, 98, 100, 101, 103, 105, 107, 108, 112, 117, 124, 125, 130, 137, 137, 147, 154, 170, 175], "highest_longitudinal_frequency_at_gamma_cm-1": 194, "frequencies_at_zone_boundary_cm-1": {"q = (1, 0, 0)": [26, 26, 26, 26, 47, 48, 57, 59, 66, 68, 71, 81, 81, 84, 85, 89, 90, 93, 94, 97, 99, 104, 107, 107, 115, 120, 122, 125, 130, 136, 137, 138, 160, 163, 173, 179], "q = (0, 0, 1/2)": [32, 33, 43, 46, 55, 57, 59, 60, 61, 66, 70, 71, 72, 75, 84, 89, 93, 94, 95, 96, 100, 100, 108, 110, 115, 118, 122, 125, 127, 136, 137, 145, 154, 162, 176, 186], "q = (1, 0, 1/2)": [44, 45, 49, 54, 54, 54, 58, 60, 65, 66, 68, 69, 69, 74, 80, 81, 85, 87, 95, 96, 97, 99, 108, 109, 118, 121, 122, 128, 133, 136, 137, 143, 149, 163, 179, 193], "q = (1/2, 1/2, 0)": [47, 47, 54, 56, 56, 59, 66, 68, 71, 79, 81, 81, 83, 84, 90, 91, 92, 94, 96, 96, 101, 104, 106, 109, 114, 116, 121, 126, 130, 131, 138, 138, 145, 152, 167, 170], "q = (1/2, 1/2, 1/2)": [50, 52, 54, 60, 63, 65, 66, 69, 70, 74, 79, 82, 83, 85, 88, 89, 93, 94, 97, 98, 105, 106, 107, 110, 112, 117, 121, 124, 126, 131, 138, 138, 148, 149, 163, 165]}, "dispersion_cm-1": {"(ζ, 0, 0)": {"ζ = 0": [0, 0, 0, 41, 41, 43, 43, 58, 61, 81, 81, 85, 85, 88, 88, 90, 94, 97, 98, 100, 101, 103, 105, 108, 109, 112, 118, 125, 126, 137, 137, 142, 147, 167, 170, 189], "ζ = 1/2*": [14, 14, 34, 35, 35, 46, 46, 54, 70, 75, 81, 81, 85, 85, 88, 89, 90, 94, 94, 96, 101, 103, 105, 111, 113, 115, 121, 125, 128, 137, 137, 140, 153, 165, 171, 185], "ζ = 1": [26, 26, 26, 26, 47, 48, 57, 59, 66, 68, 71, 81, 81, 84, 85, 89, 90, 93, 94, 97, 99, 104, 107, 107, 115, 120, 122, 125, 130, 136, 137, 138, 160, 163, 173, 179]}, "(0, ζ, 0)": {"ζ = 0": [0, 0, 0, 41, 41, 43, 43, 58, 61, 81, 81, 85, 85, 88, 89, 90, 94, 96, 98, 100, 101, 103, 105, 107, 108, 112, 117, 124, 128, 130, 137, 147, 154, 170, 175, 180], "ζ = 1/2*": [49, 50, 52, 54, 56, 60, 64, 69, 70, 75, 79, 81, 81, 90, 91, 92, 94, 94, 97, 97, 101, 102, 103, 108, 114, 115, 122, 125, 130, 131, 138, 138, 146, 150, 169, 169], "ζ = 1": [26, 26, 26, 26, 47, 48, 57, 59, 66, 68, 71, 81, 81, 84, 85, 89, 90, 93, 94, 97, 99, 104, 107, 107, 115, 120, 122, 125, 130, 136, 137, 138, 160, 163, 173, 179]}, "(0, 0, ζ)": {"ζ = 0": [0, 0, 0, 41, 41, 43, 43, 58, 61, 81, 81, 85, 85, 88, 88, 90, 94, 96, 98, 100, 101, 103, 105, 108, 112, 112, 119, 125, 125, 137, 137, 144, 147, 163, 170, 190], "ζ = 1/4*": [17, 24, 32, 46, 47, 47, 52, 52, 68, 68, 73, 78, 82, 84, 89, 92, 93, 94, 95, 99, 102, 102, 103, 109, 113, 116, 122, 124, 126, 136, 137, 144, 151, 162, 172, 188], "ζ = 1/2": [32, 33, 43, 46, 55, 57, 59, 60, 61, 66, 70, 71, 72, 75, 84, 89, 93, 94, 95, 96, 100, 100, 108, 110, 115, 118, 122, 125, 127, 136, 137, 145, 154, 162, 176, 186]}}, "density_of_states": {"bin_width_cm-1": 10, "percent_of_modes": [0, 0, 1, 2, 5, 9, 9, 7, 10, 12, 10, 7, 7, 5, 5, 3, 4, 2, 1, 0]}, "mean_frequency_cm-1": 98, "mean_frequency_by_element_cm-1": {"Ba": 85, "Sr": 109, "Ca": 143, "Te": 87}, "debye_temperature_of_the_mean_frequency_K": 187, "widest_gap_cm-1": 0, "zero_point_energy_meV_per_atom": 18.2, "vibrational_free_energy_meV_per_atom": {"50 K": 17, "100 K": 9, "200 K": -21, "298 K": -63, "600 K": -236, "1000 K": -527}, "vibrational_entropy_J_per_K_mol_atoms": {"50 K": 8.2, "100 K": 20.5, "200 K": 36.2, "298 K": 45.8, "600 K": 63.1, "1000 K": 75.8}, "isochoric_heat_capacity_J_per_K_mol_atoms": {"50 K": 13.8, "100 K": 20.9, "200 K": 23.8, "298 K": 24.4, "600 K": 24.8, "1000 K": 24.9}, "isochoric_specific_heat_at_298_K_J_per_g_K": 0.218, "mean_on_site_force_constant_N_per_m": {"Ba": 65, "Sr": 67, "Ca": 51, "Te": 63}, "rms_displacement_along_one_axis_at_298_K_Å": {"Ba": 0.11, "Sr": 0.108, "Ca": 0.117, "Te": 0.108}, "rms_displacement_along_one_axis_at_0_K_Å": {"Ba": 0.041, "Sr": 0.045, "Ca": 0.057, "Te": 0.042}, "rms_displacement_by_axis_at_298_K_Å": {"Ba": {"a": 0.111, "b": 0.108, "c": 0.111}, "Sr": {"a": 0.109, "b": 0.107, "c": 0.106}, "Ca": {"a": 0.115, "b": 0.118, "c": 0.115}, "Te": {"a": 0.108, "b": 0.108, "c": 0.107}}}, "structure": {"cell": {"a": 20.774, "b": 4.76, "c": 9.539, "beta": 103.43}, "sites": [["Ba", "2a", 0, 0, 0], ["Ba", "4i", 0.3341, 0, 0.6678], ["Sr", "2c", 0, 0, 0.5], ["Ca", "4i", 0.3321, 0, 0.165], ["Te", "4i", 0.1645, 0, 0.5994], ["Te", "4i", 0.1722, 0, 0.0693], ["Te", "4i", 0.4934, 0, 0.2552]], "relaxed_in": "r²SCAN+rVV10", "starting_structure": "a calculated one from the Alexandria database"}, "ground_state": {"method": "r²SCAN+rVV10", "program": "dft", "energy_above_hull_meV_per_atom": 23, "magnetic_order": "none"}, "notes_on_the_results": {"notes": ["The zone's boundary is listed only where a wave doubles the cell. The softest mode there has 54% of its kinetic energy on Te, 31% on Ba and 13% on Sr, and moves the atoms mostly along b.", "The spectrum has no gap wider than 6 cm⁻¹."]}, "run_times": {"this_property": ["r²SCAN+rVV10 single point, 106 runs: from 14 s (12 atoms, 80 k-points) to 52 s (24 atoms, 40 k-points) on 16 vCPUs (AMD EPYC), summing to 60 min.", "r²SCAN DFPT permittivity and Born charges with their ground state (12 atoms, 36 k-points, further k-points of its own for the field's response): 88 s on 16 vCPUs (AMD EPYC).", "phonopy, phonon spectrum and thermal properties from given force constants (12 atoms): 4 s on 4 vCPUs (AMD EPYC).", "phonopy, phonon density of states from given force constants (12 atoms): 2 s on 4 vCPUs (AMD EPYC).", "phonopy, phonon dispersion from given force constants (12 atoms): 2 s on 4 vCPUs (AMD EPYC).", "Together these used 16 vCPU-hours."]}}